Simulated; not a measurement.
{"film": "ZrSi2", "face": "ZrSi₂(021)", "precursor": "Zr(CH3O)(MeCp)2(CH3)", "co_reactants": ["SiH3CH3"], "abbreviations": {"MeCpH": "1-methylcyclopentadiene, C6H8", "MeCp": "methylcyclopentadienyl, C6H7"}, "about": "A calculated cycle of thermal atomic layer deposition (ALD), in growth on one face of the film itself, so it says nothing of nucleation on another material. Its values are calculated, and use a measurement only where they say so. The precursor and the process may never have been tried, and volatility wasn't calculated. * marks an adsorbed species, (g) a gas and (s) a solid. Formulas show which atoms are joined, and no multiple bonds.", "caveat": "In rev-vdW-DF2's tests of this slab with Cl, CO and an adatom, a finer k-mesh than the energies' moved an energy of adsorption by up to 0.02 eV (1.3%), a wider cell (where the site was the same) by 0.03 eV (2.3%), and more held layers by 0.10 eV (7.1%), where the percentages are of those energies' mean size. By rev-vdW-DF2's static energies this ending would take up more Si even at the film's Si-poor limit, so a lone fragment here binds to a face that would probably be partly covered.", "series": ["Thermal ALD on ZrSi₂(021) with SiH3CH3, in which the metal's precursor changes", "Thermal ALD on ZrSi₂(021) from Zr(CH3O)(MeCp)2(CH3), in which the co-reactant changes", "Thermal ALD from Zr(CH3O)(MeCp)2(CH3) and SiH3CH3, in which the film or its face changes"], "conditions": "Zr(CH3O)(MeCp)2(CH3) at 10 Pa for 2 s, then SiH3CH3 at 100 Pa for 10 s, each followed by 5 s in vacuum.", "method": {"slab": "The slab was cut from the crystal at rev-vdW-DF2's lattice (a = 3.698, b = 14.789, c = 3.674 Å), and is 8.9 Å thick, with its lowest 56% of atoms held and Si outermost. In rev-vdW-DF2 it had the lowest surface energy, by only 2.8%, of 36 endings of 9 low-index faces that aren't polar, each in its smallest cell, at chemical potentials midway between those of the film's equilibria with its two neighbouring solids.", "dft": "Plane-wave PAW DFT in our DFT code. Each adsorbed fragment and each step was calculated alone on a slab about 11 to 14 Å wide. Learned potentials proposed poses and paths, and rev-vdW-DF2 gave the structures and the adsorbates' harmonic vibrations. r²SCAN+rVV10, optB88-vdW and RPBE are single points on those. optB88-vdW is close kin to rev-vdW-DF2, so their agreement shows little. RPBE has no dispersion, and can leave a molecule unbound on those structures, which acts as a false barrier to its landing, so its kinetics means little for bulky precursors.", "network": "The steps were listed by rule: the loss of each ligand, the scissions of small fragments, chosen transfers of H and of ligands, and the ways to volatile products. A step outside that list may be faster. A metal complex or silane that any of our cycles doses is taken only in the pose in which it lands, even where a step makes it on the face. Some have a form that is lower by 0.2 to about 2 eV, so such a step can be far too slow. A larger ligand breaks down only by the one or two routes that a rough search with the learned potential PET-MAD found easiest, and takes H in one order. That choice matters: for one Ru precursor, adding other cycles' carbon fragments cut the growth 7 to 600 times, and the precursor's own deposition thousands of times.", "rates": "Harmonic transition-state theory, on the adsorbates' own modes less a saddle's lowest, with those under 50 cm⁻¹ raised to that, and ideal gases with their full entropy. There's no tunnelling, and equivalent paths count once. Diffusion and a molecule's landing in its adsorbed state are assumed to have no barrier. An atom joins or leaves a solid, with no barrier, as a bare adatom. On a flat face a lone one usually lies well above the solid, so the last ligand may leave more easily at a real step or island. A metal atom can also do so with one of the face's O, as at a kink, and in a further run with one halogen. Either can give etching, which may or may not be real. Where DFT's layers of a compound film's own elements, or of Al or Zn, gather into islands, atoms also pass straight between those and the solids, which can speed etching as well as growth, though a step's values are a lone adatom's. Other atoms first have to leave theirs.", "simulation": "Our own mean-field rate equations, with 15 sites a nm² and nothing fitted to measurements, ran from the clean face for up to 100 cycles. Residues can go on building up for thousands, so even a growth that isn't marked as still changing may later fall, or stop. By-products never return, one with a metal, Si or B but no C or H leaves no faster than its vapour pressure in that functional allows (where it isn't also a reactant, and the calculated solids and 100 Pa of O2 can make it up; RPBE's is often many powers of ten above the others', and can give false etching), and the face keeps its structure. In a cycle, residues stay on top and block the face, and a solid that their chemical potentials favour is only noted. The precursor was also run by itself, on the steps that all its cycles on this face share, and once more with its metal's carbides, nitrides, oxides and phosphides free to grow and one atomic layer of the film within reach. Any carbon of its own can also become graphite, with no barrier, in a third such run, and in no other. In those three its own O, and its N except on a nitride, are crowded as its other fragments are. No other solid has a surface of its own, so the model can miss the growth of an oxide that ends a real window. The cycles ended sooner only where they repeated exactly, or were very slow to integrate. Any others are marked as still changing if their deposit varied by over 5% plus 0.005 atoms a nm² in the last 30, unless they swing. A swing's mean can depend on the time steps. The metal and each calculated compound of the film's two elements can grow, with no barrier to nucleation or to mixing, though a bare metal atom reaches a compound only through its pure solid, and one atomic layer of the earlier film can react in each cycle, or in the whole of a reactant's run by itself. Many windows rest on that depth. Si or B that nothing takes up stays adsorbed, so its dose limits itself by assumption. Bare foreign adatoms that are under 1e-20 a site name no solid, unless the face also holds islands of them, or bare carbon chains.", "crowding": "A fragment's binding weakens as in DFT's layers of it, or of one with the same two or more atoms other than H, and steeply beyond the densest, which a small cell can make too sharp for a large ligand. Any other, and NH3, is raised by the layer's spreading pressure times its van der Waals footprint, and if it's volatile by at most its binding. Any attraction in DFT's layers is left out, unless single atoms gather into islands. A gas with a calculated vapour pressure counts as volatile above 1e-4 Pa, a sharp switch that can itself start or stop the growth. Only this cycle's own layers lend their curves, so another cycle on this face may crowd the same fragment differently. A molecule that may lie on top of the layer takes almost no room, so one that evaporates slowly can pile up past a layer. A metal complex's saddle is raised as its reactants are, and any other by the mean of its two sides. There are no hydrogen bonds between unlike species, so NH3 and H2O are hindered too much. In 5678 of our rev-vdW-DF2 calculations of a fragment or a saddle in a layer of another, made after this rule was chosen, the mean rise was 0.52 eV, and 0.80 eV by this rule, whose mean error was 0.50 eV (77% of the rises' mean size). 40% of those layers were of O, CO, Cl or F, and 75% on pure metals. A full layer can jam, since a step's products need their whole size in it, which can give a false lack of growth. Growth can be very sensitive to those sizes: making one residue 7% smaller cut one cycle's a hundredfold, and giving fragments that differ only in H their own sizes, in place of one, moved some onsets by over 200 K, in several functionals alike. The model also assumes that H crowds only H, that bare metal atoms crowd only each other, that a co-reactant's own O, N, halogen, Si, B, Al or Zn species crowd only each other (but for O beside a halide or oxide precursor), and that all the rest crowd each other. In DFT's layers those groups do crowd each other. The assumption stands in for a real layer's defects and for reactions on top of it, so the groups' amounts can add up to more than a real face holds. One further run has a single group. Where a layer was calculated in two cells, and its lone fragment binds more strongly in the wider one than in the narrower, that gain is left out, as is any smaller repulsion."}, "checks_against_measurements": ["This model missed our pass mark against published processes (70% of each outcome right, and temperatures within 50 K, better than guessing their median and 75% in order). So did an earlier version, whose cases guided its changes. It ran at its own doses, on flat faces, and is fitted to no case, but wasn't built blind to any. Growth counted, self-limited or not, at any temperature that the paper tried, unless one foreign solid stayed favoured. The figures are rev-vdW-DF2's. Its new cases are too few for a pass. Of 6 processes that grew the metal, it grew it in 3, but all of those are just old cases with one more dose. In 6 that grew an oxide or a nitride, it grew no metal, but nothing else either. For 7 precursors, its temperatures of decomposition were a mean 219 K from the published ones (42% of the absolute temperature; +162 K with its sign), or 120 K (23%; +40 K) if their carbon can become graphite, against 85 K for guessing their median. Many of the published ones are only upper bounds, and one is disputed. On the old cases, which are no test of the changes, it grew the metal in 19 of the 24 that did (RPBE in 4, and rev-vdW-DF2 in 2 if every adsorbate crowds every other), and wrongly in 3 of the 11 that didn't. It was off by 78 K (16%; +58 K) in 18 lowest reported temperatures of growth, against 47 K for guessing, and by 267 K (50%; +255 K) in 8 of decomposition, or 126 K (24%; +37 K) with graphite, against 86 K. Temperatures outside 50 to 650 °C count as those ends, and without graphite 9 of the 15 precursors didn't decompose below 650 °C. Most of the processes that grew the metal burn the ligands of Ru, Rh or Ir, and none confirms the model's growth from a chloride, or of a silicide or an aluminide.", "The model also missed our pass mark on published processes for Co, Cu, Ni, Pt, W and four nitrides, with no silicide or aluminide among them. They were listed beforehand, but the model was then changed after runs on closely related cycles, and a few weren't calculated. In rev-vdW-DF2 it grew the metal in 13 of 15 that did (7 if every adsorbate crowds every other, and 4 in RPBE), though two of those were only a Cu precursor's own decomposition. The count stayed at 13 until more of nitrogen's steps were added, which made it 14, but that came after these results had been seen, so the gain is no test. It grew the metal in just 2 of 12 more that had been set aside as poorer tests. It grew a conducting nitride in 2 of 10 that did, and only from 450 °C. Of 28 that gave an oxide, another nitride or nothing, it wrongly grew the conductor in 11 (4 with that crowding), and nothing in 14. With O₂ or O₃ as the only co-reactant, all 12 processes of Co, Cu, Ni and W really gave oxides, but it gave the metal in 7. It was off by a mean 122 K (23% of the absolute temperature; +89 K with its sign) in 11 lowest reported temperatures of growth, most of all on the nitrides, against 79 K for guessing their median. In 11 temperatures of decomposition, many only bounds and none on Cu or Ni, it was off by 264 K (51%; +264 K), or 135 K (26%; +84 K) with graphite, against 66 K. Those figures count as 650 °C the 2 that didn't grow below that, and the 7 that didn't decompose (1 with graphite).", "Against the tabulated enthalpies of 26 whole reactions of 12 precursors (halides, carbonyls and RuO₄), for each molecule of precursor, the mean absolute error was 1.57 eV (47% of the mean size) in rev-vdW-DF2, 1.59 (47%) in r²SCAN+rVV10, 1.94 (57%) in optB88-vdW and 1.76 (52%) in RPBE. Every one was too far uphill in every method, so the methods' spread doesn't show this error. VASP repeated three of them in all but RPBE, and was a further 0.05 to 0.36 eV uphill (2% to 13% of the error). In rev-vdW-DF2, 93 differences between them of over 0.3 eV (5.1 on average) were 15% off, and 95% had the right sign. So rev-vdW-DF2 missed our pass mark (0.5 eV and 15%). For 3 that burn two precursors' ligands, the mean absolute error was 5.53 eV (8.9% of the mean size) in rev-vdW-DF2, 4.46 (7.1%) in r²SCAN+rVV10, 5.67 (9.1%) in optB88-vdW and 4.88 (7.8%) in RPBE. So rev-vdW-DF2 missed our pass mark (the same).", "Against 15 barriers of small molecules on Ru, Rh, Ir and NiAl, derived from measurements (three are those of functionals that match molecular beams, one of them RPBE), the mean absolute error was 0.41 eV (46% of the mean size) in rev-vdW-DF2, 0.50 (55%) in r²SCAN+rVV10, 0.35 (39%) in optB88-vdW and 0.16 (18%) in RPBE. On average rev-vdW-DF2 put the 7 from the gas 0.56 eV (77%) too low, the 5 splittings on the surface 0.29 eV (31%) too low and the 3 recombinations 0.28 eV (22%) too high. In rev-vdW-DF2, 29 differences between them of over 0.2 eV (0.87 on average) were 58% off, and 86% had the right sign. So rev-vdW-DF2 missed our pass mark (0.2 eV and 25%, with differences under 50% off and 85% right in sign). RPBE met it. Trends between faces are barely tested. No measured case had a halogen, a precursor or a large ligand, or was on Mo or a silicide.", "Against 9 binding energies of H, O and small molecules on Ru, Rh and Ir, derived from measurements, the mean absolute error was 0.33 eV (29% of the mean size) in rev-vdW-DF2, 0.49 (43%) in r²SCAN+rVV10, 0.33 (29%) in optB88-vdW and 0.29 (25%) in RPBE. In rev-vdW-DF2, all of them were too strong. RPBE's error is mostly that of NH₃ and two alkanes, which it binds too weakly or not at all. In rev-vdW-DF2, 7 differences between them of over 0.2 eV (0.61 on average) were 25% off, and 100% had the right sign. So rev-vdW-DF2 missed our pass mark (0.2 eV and 25%, with differences under 50% off and 85% right in sign). Trends between faces are barely tested. No measured case had a halogen, a precursor or a large ligand, or was on Mo or a compound."], "this_network": {"fragments": 93, "steps": {"with a saddle": 132, "with no saddle on their lowest proposed path": 3, "with an estimated top": 8, "left out for want of a value": 1}, "layers": 15, "left_out": ["Zr(MeCp)* → Zr* + (MeCp)*"]}, "how_steps_are_given": "Each functional's list is the reaction energy and the barrier (electronic, in eV), and log10 of the rate constant per second at 200, 300 and 400 °C. All are for the bare face, and count from reactants that lie apart, so crowding changes them. A rate is the constant times each reactant's coverage, and a landing's is for one site at its dose's pressure. The bonds and the prefactor are rev-vdW-DF2's, and the prefactor goes with the electronic barrier at 300 °C. The lists of fastest steps rank only scissions, chosen transfers and desorption, and not additions or most other reverse steps, which may be faster.", "cycle": {"simulation": "rev-vdW-DF2's at 400 °C", "outcome": "no growth of ZrSi2, with solid C favoured", "route": "A closed route for one unit of film, which doesn't run at any useful rate. It's pieced together from the commonest steps in any of that simulation's cycles, with a preference for taking up a co-reactant and for ordinary by-products.", "net": {"reaction": "Zr(CH3O)(MeCp)2(CH3)(g) + 2 SiH3CH3(g) → ZrSi2(s) + MeCpH(g) + cyclo[C(CH2)CHCHCHCH](g) + 3/2 C2H4(g) + HCHO(g) + 5 H2(g)", "electronic energy, and free energy at 200, 300 and 400 °C with each gas at 1 bar, in eV": {"rev-vdW-DF2": [6.07, 1.44, 0.62, -0.19], "r²SCAN+rVV10": [7.05, 2.42, 1.61, 0.79], "optB88-vdW": [6.42, 1.79, 0.97, 0.15], "RPBE": [5.48, 0.84, 0.03, -0.79]}, "agreement": "The functionals agree on the sign at 300 °C, where they differ by up to 1.58 eV, or 196% of its mean size."}, "doses": [{"dose": "Zr(CH3O)(MeCp)2(CH3)", "sum": "Zr(CH3O)(MeCp)2(CH3)(g) + 2 SiCH3* → ZrSi2(s) + MeCpH(g) + cyclo[C(CH2)CHCHCHCH](g) + 3/2 C2H4(g) + HCHO(g) + 2 H2(g)", "steps": [{"step": "Zr(CH3O)(MeCp)2(CH3)(g) → Zr(CH3O)(MeCp)2(CH3)*", "rev-vdW-DF2": [-1.42, 0.0, 3.7, 3.6, 3.6], "r²SCAN+rVV10": [-1.62, 0.0, 3.7, 3.6, 3.6], "optB88-vdW": [-1.5, 0.0, 3.7, 3.6, 3.6], "RPBE": [0.06, 0.06, -4.2, -3.9, -3.6]}, {"step": "Zr(CH3O)(MeCp)2(CH3)* → Zr(CH3O)(MeCp)2* + CH3*", "note": "Its top isn't a converged saddle, but is held where a learned potential's was.", "rev-vdW-DF2": [-1.16, 0.29, 10.9, 11.4, 11.8], "r²SCAN+rVV10": [-1.2, 0.37, 10.1, 10.7, 11.2], "optB88-vdW": [-1.1, 0.25, 11.3, 11.8, 12.1], "RPBE": [-0.54, 0.01, 13.0, 13.1, 13.1], "log10_prefactor": 14.0}, {"step": "Zr(CH3O)(MeCp)2* → Zr(CH3O)(MeCp)* + (MeCp)*", "rev-vdW-DF2": [-0.62, 1.13, 1.7, 3.7, 5.1], "r²SCAN+rVV10": [-0.62, 1.19, 1.1, 3.2, 4.6], "optB88-vdW": [-0.52, 1.13, 1.7, 3.7, 5.1], "RPBE": [-0.44, 1.3, -0.1, 2.2, 3.8], "bonds_at_the_saddle": "Zr–C 2.61 Å", "log10_prefactor": 13.6}, {"step": "Zr(CH3O)(MeCp)* → Zr(MeCp)* + CH3O*", "rev-vdW-DF2": [-0.3, 0.69, 5.9, 7.2, 8.1], "r²SCAN+rVV10": [-0.36, 0.7, 5.8, 7.1, 8.0], "optB88-vdW": [-0.28, 0.69, 6.0, 7.2, 8.1], "RPBE": [-0.42, 0.45, 8.6, 9.4, 10.0], "bonds_at_the_saddle": "Zr–O 2.96 Å", "log10_prefactor": 13.3}, {"step": "Zr(MeCp)* → Zr(cyclo[C(CH2)CHCHCHCH])* + H*", "rev-vdW-DF2": [-0.11, 1.21, 1.3, 3.3, 4.7], "r²SCAN+rVV10": [-0.2, 1.31, 0.3, 2.4, 3.9], "optB88-vdW": [-0.06, 1.27, 0.7, 2.8, 4.3], "RPBE": [0.04, 1.4, -0.8, 1.6, 3.2], "bonds_at_the_saddle": "C–H 1.86 Å", "log10_prefactor": 13.9}, {"step": "Zr(cyclo[C(CH2)CHCHCHCH])* → Zr* + cyclo[C(CH2)CHCHCHCH]*", "rev-vdW-DF2": [1.51, 2.4, -11.8, -7.5, -4.4], "r²SCAN+rVV10": [1.54, 2.57, -13.7, -9.0, -5.7], "optB88-vdW": [1.56, 2.4, -11.9, -7.5, -4.4], "RPBE": [1.79, 2.68, -14.8, -9.9, -6.5], "bonds_at_the_saddle": "Zr–C 2.87 Å", "log10_prefactor": 13.6}, {"step": "cyclo[C(CH2)CHCHCHCH]* → cyclo[C(CH2)CHCHCHCH](g)", "rev-vdW-DF2": [2.32, 2.32, -6.4, -2.2, 0.8], "r²SCAN+rVV10": [2.6, 2.6, -9.3, -4.6, -1.3], "optB88-vdW": [2.25, 2.25, -5.7, -1.6, 1.3], "RPBE": [1.07, 1.07, 6.9, 8.8, 10.1], "log10_prefactor": 18.2}, {"step": "SiCH3* → CH3* + Si*", "times": "2", "rev-vdW-DF2": [-0.2, 1.68, -5.3, -2.2, -0.1], "r²SCAN+rVV10": [-0.25, 1.84, -7.1, -3.7, -1.3], "optB88-vdW": [-0.23, 1.65, -5.0, -2.0, 0.1], "RPBE": [0.02, 1.85, -7.2, -3.8, -1.4], "bonds_at_the_saddle": "C–Si 2.29 Å", "log10_prefactor": 12.5}, {"step": "CH3O* → HCHO* + H*", "rev-vdW-DF2": [0.39, 1.63, -3.5, -0.8, 1.1], "r²SCAN+rVV10": [0.4, 1.74, -4.7, -1.7, 0.3], "optB88-vdW": [0.4, 1.7, -4.3, -1.4, 0.6], "RPBE": [0.45, 1.81, -5.4, -2.3, -0.2], "bonds_at_the_saddle": "C–H 1.76 Å", "log10_prefactor": 13.5}, {"step": "HCHO* → HCHO(g)", "rev-vdW-DF2": [1.9, 1.9, -2.2, 1.1, 3.4], "r²SCAN+rVV10": [2.05, 2.05, -3.8, -0.2, 2.3], "optB88-vdW": [1.92, 1.92, -2.5, 0.9, 3.3], "RPBE": [1.25, 1.25, 4.7, 6.8, 8.3], "log10_prefactor": 17.8}, {"step": "CH3* → CH2* + H*", "times": "3", "rev-vdW-DF2": [0.31, 1.05, 3.0, 4.7, 5.9], "r²SCAN+rVV10": [0.3, 1.15, 2.0, 3.9, 5.2], "optB88-vdW": [0.3, 1.08, 2.7, 4.5, 5.7], "RPBE": [0.39, 1.14, 2.1, 4.0, 5.3], "bonds_at_the_saddle": "C–H 1.79 Å", "log10_prefactor": 14.0}, {"step": "(MeCp)* + H* → MeCpH*", "rev-vdW-DF2": [0.14, 0.91, 3.7, 5.3, 6.4], "r²SCAN+rVV10": [0.12, 0.97, 3.1, 4.8, 6.0], "optB88-vdW": [0.18, 0.97, 3.1, 4.8, 6.0], "RPBE": [0.29, 0.93, 3.5, 5.1, 6.3], "bonds_at_the_saddle": "C–H 1.46 Å", "log10_prefactor": 13.3}, {"step": "MeCpH* → MeCpH(g)", "rev-vdW-DF2": [1.5, 1.5, 3.3, 6.0, 7.8], "r²SCAN+rVV10": [1.71, 1.71, 1.1, 4.1, 6.2], "optB88-vdW": [1.47, 1.47, 3.7, 6.3, 8.1], "RPBE": [0.06, 0.06, 13.0, 13.1, 13.1], "log10_prefactor": 19.2}, {"step": "2 CH2* → C2H4*", "times": "3/2", "rev-vdW-DF2": [0.09, 0.79, 3.7, 5.2, 6.3], "r²SCAN+rVV10": [0.14, 0.91, 2.4, 4.1, 5.3], "optB88-vdW": [0.16, 0.86, 2.9, 4.5, 5.7], "RPBE": [0.08, 0.9, 2.5, 4.2, 5.4], "bonds_at_the_saddle": "C–C 2.06 Å", "log10_prefactor": 12.1}, {"step": "C2H4* → C2H4(g)", "times": "3/2", "rev-vdW-DF2": [1.25, 1.25, 4.0, 6.3, 7.8], "r²SCAN+rVV10": [1.45, 1.45, 1.9, 4.5, 6.3], "optB88-vdW": [1.18, 1.18, 4.9, 7.0, 8.4], "RPBE": [0.53, 0.53, 11.8, 12.7, 13.1], "log10_prefactor": 17.3}, {"step": "2 H* → H2*", "times": "2", "rev-vdW-DF2": [0.97, 1.3, 0.1, 2.5, 4.1], "r²SCAN+rVV10": [1.15, 1.46, -1.6, 1.0, 2.9], "optB88-vdW": [0.96, 1.33, -0.2, 2.1, 3.8], "RPBE": [0.93, 1.29, 0.2, 2.5, 4.1], "bonds_at_the_saddle": "H–H 1.20 Å", "log10_prefactor": 13.8}, {"step": "H2* → H2(g)", "times": "2", "rev-vdW-DF2": [0.14, 0.14, 13.0, 13.1, 13.1], "r²SCAN+rVV10": [0.17, 0.17, 13.0, 13.1, 13.1], "optB88-vdW": [0.11, 0.11, 13.0, 13.1, 13.1], "RPBE": [-0.06, 0.0, 13.0, 13.1, 13.1], "log10_prefactor": 14.3}, {"step": "Zr* → Zr(s)", "reaction_energy_eV": {"rev-vdW-DF2": 0.42, "r²SCAN+rVV10": 0.54, "optB88-vdW": 0.37, "RPBE": 0.44}}, {"step": "1/2 Zr(s) + Si* → 1/2 ZrSi2(s)", "times": "2", "reaction_energy_eV": {"rev-vdW-DF2": -0.78, "r²SCAN+rVV10": -0.8, "optB88-vdW": -0.73, "RPBE": -0.72}}]}, {"dose": "SiH3CH3", "sum": "2 SiH3CH3(g) → 2 SiCH3* + 3 H2(g)", "steps": [{"step": "SiH3CH3(g) → SiH3CH3*", "times": "2", "rev-vdW-DF2": [-0.47, 0.0, 5.1, 5.0, 5.0], "r²SCAN+rVV10": [-0.47, 0.0, 5.1, 5.0, 5.0], "optB88-vdW": [-0.5, 0.0, 5.1, 5.0, 5.0], "RPBE": [0.13, 0.13, 0.7, 1.1, 1.5]}, {"step": "SiH3CH3* → SiH2CH3* + H*", "times": "2", "note": "Its top is the highest of several saddles.", "rev-vdW-DF2": [-1.34, 0.22, 10.1, 10.5, 10.8], "r²SCAN+rVV10": [-1.53, 0.24, 10.0, 10.4, 10.6], "optB88-vdW": [-1.25, 0.27, 9.6, 10.1, 10.4], "RPBE": [-1.2, 0.31, 9.2, 9.7, 10.1], "bonds_at_the_saddle": "Si–H 1.53 Å", "log10_prefactor": 12.5}, {"step": "SiH2CH3* → SiHCH3* + H*", "times": "2", "rev-vdW-DF2": [-0.29, 0.46, 8.9, 9.7, 10.2], "r²SCAN+rVV10": [-0.39, 0.48, 8.8, 9.5, 10.1], "optB88-vdW": [-0.19, 0.57, 7.8, 8.7, 9.4], "RPBE": [-0.26, 0.52, 8.4, 9.2, 9.8], "bonds_at_the_saddle": "Si–H 2.18 Å", "log10_prefactor": 13.7}, {"step": "SiHCH3* → SiCH3* + H*", "times": "2", "rev-vdW-DF2": [-0.42, 0.28, 10.9, 11.4, 11.7], "r²SCAN+rVV10": [-0.46, 0.29, 10.8, 11.3, 11.6], "optB88-vdW": [-0.36, 0.31, 10.6, 11.1, 11.4], "RPBE": [-0.46, 0.27, 11.0, 11.4, 11.7], "bonds_at_the_saddle": "Si–H 2.07 Å", "log10_prefactor": 13.8}, {"step": "2 H* → H2*", "times": "3", "values": "as above"}, {"step": "H2* → H2(g)", "times": "3", "values": "as above"}]}]}, "competing_reactions": {"fastest_steps_of_each_reactant_and_ligand": {"Zr(CH3O)(MeCp)2(CH3)*": [{"step": "Zr(CH3O)(MeCp)2(CH3)* → Zr(CH3O)(MeCp)2* + CH3*", "values": "as above"}, {"step": "Zr(CH3O)(MeCp)2(CH3)* → Zr(CH3O)(MeCp)2(CH2)* + H*", "rev-vdW-DF2": [-0.82, 0.75, 6.5, 7.6, 8.5], "r²SCAN+rVV10": [-0.86, 0.85, 5.4, 6.8, 7.7], "optB88-vdW": [-0.86, 0.77, 6.3, 7.4, 8.3], "RPBE": [-0.5, 1.01, 3.7, 5.3, 6.5], "bonds_at_the_saddle": "C–H 1.57 Å", "log10_prefactor": 14.2}, {"step": "Zr(CH3O)(MeCp)2(CH3)* → Zr(CH3O)(MeCp)2(CH3)(g)", "rev-vdW-DF2": [1.42, 1.42, 5.2, 7.6, 9.3], "r²SCAN+rVV10": [1.62, 1.62, 3.0, 5.8, 7.8], "optB88-vdW": [1.5, 1.5, 4.3, 6.9, 8.7], "RPBE": [-0.06, 0.0, 13.0, 13.1, 13.1], "log10_prefactor": 20.1}], "SiH3CH3*": [{"step": "SiH3CH3* → SiH3CH3(g)", "rev-vdW-DF2": [0.47, 0.47, 11.1, 11.7, 12.2], "r²SCAN+rVV10": [0.47, 0.47, 11.0, 11.7, 12.2], "optB88-vdW": [0.5, 0.5, 10.7, 11.5, 12.0], "RPBE": [-0.13, 0.0, 13.0, 13.1, 13.1], "log10_prefactor": 15.9}, {"step": "SiH3CH3* → SiH2CH3* + H*", "values": "as above"}, {"step": "SiH3CH3* → SiH3* + CH3*", "rev-vdW-DF2": [-1.28, 1.01, 1.0, 2.8, 4.1], "r²SCAN+rVV10": [-1.48, 1.05, 0.6, 2.5, 3.8], "optB88-vdW": [-1.18, 1.11, -0.1, 1.9, 3.3], "RPBE": [-1.02, 1.09, 0.1, 2.1, 3.5], "bonds_at_the_saddle": "C–Si 2.24 Å", "log10_prefactor": 11.7}], "CH3*": [{"step": "CH3* → CH2* + H*", "values": "as above"}, {"step": "CH3* → CH3(g)", "rev-vdW-DF2": [2.82, 2.82, -12.3, -7.3, -3.8], "r²SCAN+rVV10": [2.79, 2.79, -12.0, -7.1, -3.6], "optB88-vdW": [2.76, 2.76, -11.7, -6.8, -3.4], "RPBE": [2.29, 2.29, -6.7, -2.7, 0.1], "log10_prefactor": 17.5}], "(MeCp)*": [{"step": "(MeCp)* → cyclo[C(CH2)CHCHCHCH]* + H*", "rev-vdW-DF2": [-0.42, 1.03, 2.6, 4.3, 5.4], "r²SCAN+rVV10": [-0.56, 1.1, 1.9, 3.7, 5.0], "optB88-vdW": [-0.36, 1.11, 1.9, 3.6, 4.9], "RPBE": [-0.27, 1.31, -0.3, 1.9, 3.4], "bonds_at_the_saddle": "C–H 1.68 Å", "log10_prefactor": 13.3}], "CH3O*": [{"step": "CH3O* → CH3* + O*", "rev-vdW-DF2": [-1.37, 1.55, -2.5, 0.3, 2.2], "r²SCAN+rVV10": [-1.42, 1.79, -5.0, -1.8, 0.4], "optB88-vdW": [-1.4, 1.49, -1.8, 0.8, 2.7], "RPBE": [-1.23, 1.59, -2.9, -0.1, 1.9], "bonds_at_the_saddle": "C–O 2.04 Å", "log10_prefactor": 13.9}, {"step": "CH3O* → HCHO* + H*", "values": "as above"}]}, "the_precursor_alone": {"about": "One dose and purge of the precursor on the clean face at 400 °C, in rev-vdW-DF2's simulation.", "gases_given_off_less_taken_up_per_nm2": {"H2(g)": 5.7, "Zr(CH3O)(MeCp)2(CH3)(g)": -1.3, "MeCpH(g)": 0.52, "cyclo[C(CH2)CHCHCHCH](g)": 0.021, "HCHO(g)": 0.011}, "left_on_each_nm2": {"Si*": 5.0, "Zr(cyclo[C(CH2)CHCHCHCH])*": 1.3, "O*": 1.3, "CCC*": 0.86, "cyclo[C(CH)CCHCHCH]*": 0.54, "cyclo[CCCHCHCH]*": 0.27}, "one_of_its_routes": "Zr(CH3O)(MeCp)2(CH3)(g) → Zr(cyclo[C(CH2)CHCHCHCH])* + MeCpH(g) + 2/3 CCC* + 3 H2(g) + O*", "steps": [{"step": "Zr(CH3O)(MeCp)2(CH3)(g) → Zr(CH3O)(MeCp)2(CH3)*", "values": "as above"}, {"step": "Zr(CH3O)(MeCp)2(CH3)* → Zr(CH3O)(MeCp)2* + CH3*", "values": "as above"}, {"step": "Zr(CH3O)(MeCp)2* → Zr(MeCp)2* + CH3O*", "note": "Its lowest proposed path had no saddle. Any further barrier is the height of a pose on that path over the lowest one.", "rev-vdW-DF2": [-0.6, 3.4, 5.0, 6.1], "r²SCAN+rVV10": [-0.65, 0.95, 2.7, 4.4, 5.6], "optB88-vdW": [-0.52, 0.9, 3.2, 4.8, 6.0], "RPBE": [-0.56, 1.05, 1.6, 3.5, 4.9], "log10_prefactor": 12.8}, {"step": "Zr(MeCp)2* → Zr(MeCp)* + (MeCp)*", "note": "Its top is the highest of several saddles.", "rev-vdW-DF2": [-0.33, 1.17, 1.1, 3.2, 4.7], "r²SCAN+rVV10": [-0.33, 1.22, 0.6, 2.8, 4.3], "optB88-vdW": [-0.28, 1.14, 1.5, 3.5, 5.0], "RPBE": [-0.3, 1.18, 1.0, 3.1, 4.6], "bonds_at_the_saddle": "Zr–C 2.52 Å", "log10_prefactor": 13.5}, {"step": "Zr(MeCp)* → Zr(cyclo[C(CH2)CHCHCHCH])* + H*", "values": "as above"}, {"step": "CH3O* → CH3* + O*", "values": "as above"}, {"step": "CH3* → CH2* + H*", "times": "2", "values": "as above"}, {"step": "CH2* → CH* + H*", "times": "2", "rev-vdW-DF2": [-0.38, 0.76, 6.0, 7.2, 8.0], "r²SCAN+rVV10": [-0.44, 4.7, 6.1, 7.1], "optB88-vdW": [-0.32, 0.83, 5.2, 6.6, 7.5], "RPBE": [-0.29, 4.7, 6.1, 7.1], "bonds_at_the_saddle": "C–H 1.63 Å", "log10_prefactor": 13.9}, {"step": "CH* → C* + H*", "times": "4/3", "rev-vdW-DF2": [0.1, 1.62, -3.0, -0.1, 1.9], "r²SCAN+rVV10": [0.07, 1.73, -4.1, -1.1, 1.0], "optB88-vdW": [0.06, 1.6, -2.8, 0.0, 2.0], "RPBE": [0.19, 1.65, -3.4, -0.5, 1.6], "bonds_at_the_saddle": "C–H 1.68 Å", "log10_prefactor": 14.1}, {"step": "CH* + C* → CHC*", "times": "2/3", "rev-vdW-DF2": [0.7, 1.85, -6.5, -3.1, -0.7], "r²SCAN+rVV10": [0.84, 2.13, -9.5, -5.6, -2.8], "optB88-vdW": [0.69, 1.83, -6.3, -2.9, -0.5], "RPBE": [0.7, 1.91, -7.1, -3.6, -1.1], "bonds_at_the_saddle": "C–C 2.25 Å", "log10_prefactor": 13.2}, {"step": "CHC* → C2* + H*", "times": "2/3", "rev-vdW-DF2": [-0.05, 1.24, 1.3, 3.4, 4.9], "r²SCAN+rVV10": [-0.19, 1.27, 1.0, 3.1, 4.7], "optB88-vdW": [-0.07, 1.27, 1.1, 3.2, 4.7], "RPBE": [0.05, 1.32, 0.4, 2.7, 4.3], "bonds_at_the_saddle": "C–H 1.63 Å", "log10_prefactor": 14.3}, {"step": "(MeCp)* + H* → MeCpH*", "values": "as above"}, {"step": "MeCpH* → MeCpH(g)", "values": "as above"}, {"step": "C2* + C* → CCC*", "times": "2/3", "rev-vdW-DF2": [0.04, 1.43, -2.0, 0.6, 2.4], "r²SCAN+rVV10": [0.2, 1.71, -5.0, -1.9, 0.3], "optB88-vdW": [0.09, 1.43, -2.1, 0.5, 2.4], "RPBE": [-0.04, 1.44, -2.2, 0.5, 2.3], "bonds_at_the_saddle": "C–C 1.91 Å", "log10_prefactor": 13.1}, {"step": "2 H* → H2*", "times": "3", "values": "as above"}, {"step": "H2* → H2(g)", "times": "3", "values": "as above"}]}, "by_thermodynamics": {"about": "Each reactant's most favourable overall reaction by itself or with the film, whatever its rate, among the calculated solids and this network's gases, by rev-vdW-DF2's free energy at 300 °C.", "Zr(CH3O)(MeCp)2(CH3)": {"reaction": "29/2 ZrSi2(s) + Zr(CH3O)(MeCp)2(CH3)(g) → 1/2 ZrO2(s) + 15 ZrSi(s) + 14 SiC(s) + 10 H2(g)", "electronic energy, and free energy at 200, 300 and 400 °C with each gas at 1 bar, in eV": {"rev-vdW-DF2": [-6.92, -12.7, -13.47, -14.23], "r²SCAN+rVV10": [-8.97, -14.75, -15.51, -16.28], "optB88-vdW": [-8.27, -14.05, -14.82, -15.59], "RPBE": [-3.07, -8.85, -9.62, -10.38]}, "agreement": "The functionals agree on the sign at 300 °C, where they differ by up to 5.89 eV, or 44% of its mean size."}, "SiH3CH3": {"reaction": "SiH3CH3(g) → SiC(s) + 3 H2(g)", "electronic energy, and free energy at 200, 300 and 400 °C with each gas at 1 bar, in eV": {"rev-vdW-DF2": [-0.01, -1.2, -1.38, -1.57], "r²SCAN+rVV10": [0.08, -1.11, -1.29, -1.48], "optB88-vdW": [0.03, -1.17, -1.35, -1.53], "RPBE": [0.6, -0.59, -0.77, -0.96]}, "agreement": "The functionals agree on the sign at 300 °C, where they differ by up to 0.61 eV, or 51% of its mean size."}}, "decomposition_in_the_gas": {"method": "Single points in Gaussian bases in our DFT code, on PBE0-D3(BJ) structures, for the single steps that a search with the learned potential OrbMol-v2 found likeliest. Saddles have transition-state theory's rates, and bonds that break without one a ceiling, from rejoining at every collision. The rates are for 10 Pa of the vapour in 100 Pa of N2, and are forward ones alone, so less is lost where the products rejoin. Surfaces, chains and routes of several steps aren't counted, and can be far faster. Against 5 measured rates of silanes' and aluminium alkyls' eliminations at high pressure, the rates were off by a mean factor of 18.1 in ωB97M-V, 19.8 in PBE0-D3(BJ) and 86.0 in r²SCAN-D4. As free-energy barriers, in ωB97M-V, 8 differences between them of over 0.2 eV (0.68 on average) were 29% off, and 100% had the right sign. So ωB97M-V missed our pass mark (tenfold, with differences under 50% off and 85% right in sign). No transition metal's rate was checked, nor the slowing at low pressure. These rates aren't in the simulation.", "Zr(CH3O)(MeCp)2(CH3)": {"fastest_at_400_°C": "Zr(CH3O)(MeCp)2(CH3) → Zr(HCHO)(MeCp)2 + CH4", "log10 of the calculated channels' forward rate per second at 200, 300 and 400 °C": {"ωB97M-V": [-4.4, -1.5, 0.6], "PBE0-D3(BJ)": [-2.4, 0.2, 2.0], "r²SCAN-D4": [-1.9, 0.6, 2.4], "ωB97M(2)": [-3.8, -0.9, 1.0]}}, "SiH3CH3": {"fastest_at_400_°C": "SiH3CH3 → SiHCH3 + H2", "doubts": ["This molecule is one of the check's. At 915 °C and high pressure, ωB97M-V's rate for single molecules is 1.8 times too slow."], "log10 of the calculated channels' forward rate per second at 200, 300 and 400 °C": {"ωB97M-V": [-14.1, -9.2, -5.7], "PBE0-D3(BJ)": [-12.9, -8.2, -4.9], "r²SCAN-D4": [-12.6, -7.9, -4.7], "ωB97M(2)": [-15.1, -10.0, -6.4], "CCSD(T)": [-14.6, -9.5, -6.0]}}}}, "simulated_growth": {"about": "Simulated every 25 °C. Growth is the metal's atoms a nm² in the last cycle, and counts from 0.15. It's unlimited, as in chemical vapour deposition, if it's over 30 or if a dose of the precursor by itself still deposits over a quarter as much after 200 to 1,900 s of it, on the shared steps, which lack any traps or routes that this cycle's add. That deposit may then still be changing, by tenfold or more. What one reactant deposits otherwise is named at about that share, and etching is a net loss of the metal. Such rates assume an endless supply of gas. Self-limited growth needn't be saturated, since the cycle may clear the residues that stop a reactant by itself. A window is where growth is self-limited, the metal's share of the deposit is within 9 at.% of the film's, the precursor doesn't go on depositing with its residues, and no foreign solid is named. One is named only if it's favoured at the end of every dose (in unlimited growth, of the precursor's), among the elements and the incomplete set of compounds, nearly all binary, that were calculated. The face also has to hold over one atom a nm² of each of its foreign elements, even if only in whole ligands, so a solid may be favoured within a window too. Of several, the one that gains most for each of its atoms is named, though another may be more stable. All four functionals put every checked deposition from a halide, a carbonyl or RuO4 too far uphill, by about half of its enthalpy's mean size, so a lack of growth, or etching, may be false even where they agree.", "doubt": "The precursor's carbon has no sink in the model's main runs, so any that stays shuts the face, and limits the growth by assumption. A lack of deposition by the precursor alone, or a window's upper end, is therefore no sign that it's stable. In the other limit, if its carbon can also become graphite with no barrier, which may be too easy, the precursor alone first goes on depositing at 500 °C in rev-vdW-DF2. Only bare C atoms and chains become graphite, so any other fragments can jam the face, and delay that by over 100 K.", "rev-vdW-DF2": {"outcomes": {"50 to 75 °C": "no growth of ZrSi2, with solid SiC favoured", "100 °C": "no growth of ZrSi2, with solid C favoured", "125 to 300 °C": "no growth of ZrSi2, with solid SiC favoured", "325 to 500 °C": "no growth of ZrSi2, with solid C favoured", "525 to 650 °C": "no growth of ZrSi2, with solid SiC favoured"}, "°C": [100, 150, 200, 250, 300, 350, 400], "Zr in a cycle": [0, 0, 0, 0, 0, 0, 0], "Si in a cycle": [0, 0, 0, 0, 0, 0, 0], "Zr from the precursor alone, with no sink for its carbon": [0, 0, 0, 0, 0, 0, 0], "Zr from the precursor alone, if its residues can form solids, and its carbon graphite, with no barrier": [0, 0, 0, 0, 0, 0, 0], "still_changing_in_the_last_cycle": "450 °C", "C left in broken ligands by its first dose": [1.3, 9.0, 14, 18, 18, 17, 16], "at_400_°C_where_the_cycles_give_no_growth": {"left_on_each_nm2": {"SiCH3*": 5.9, "Si*": 1.8, "CCC*": 1.6, "O*": 1.3}, "most_limiting_step": "Zr(cyclo[C(CH2)CHCHCHCH])* → Zr* + cyclo[C(CH2)CHCHCHCH]*, in the dose and purge of SiH3CH3. Its barrier on the bare face is 2.40 eV. Made ten times faster both ways, it raises the growth a few cycles later from 0.0011 to 0.011, the most of 18 tried that pile up no residue. Over the last 20 of 200 more cycles the mean growth is 0.0019 with that haste, and 0.00096 without. It makes a bare adatom, which real growth may not need."}}, "r²SCAN+rVV10": {"outcomes": {"50 to 350 °C": "no growth of ZrSi2, with solid SiC favoured", "375 to 550 °C": "no growth of ZrSi2, with solid C favoured", "575 to 650 °C": "no growth of ZrSi2, with solid SiC favoured"}, "°C": [100, 150, 200, 250, 300, 350, 400], "Zr in a cycle": [0, 0, 0, 0, 0, 0, 0], "Si in a cycle": [0, 0, 0, 0, 0, 0, 0], "Zr from the precursor alone, with no sink for its carbon": [0, 0, 0, 0, 0, 0, 0], "Zr from the precursor alone, if its residues can form solids, and its carbon graphite, with no barrier": [0, 0, 0, 0, 0, 0, 0], "still_changing_in_the_last_cycle": "50 and 500 °C", "C left in broken ligands by its first dose": [1.5, 5.4, 16, 15, 16, 18, 17], "at_400_°C_where_the_cycles_give_no_growth": {"left_on_each_nm2": {"SiCH3*": 6.4, "Zr(cyclo[C(CH2)CHCHCHCH])*": 1.6, "CCC*": 0.94, "O*": 0.93}, "most_limiting_step": "Zr(cyclo[C(CH2)CHCHCHCH])* → Zr* + cyclo[C(CH2)CHCHCHCH]*, in the dose and purge of SiH3CH3. Its barrier on the bare face is 2.57 eV. Made ten times faster both ways, it raises the growth a few cycles later from 7.6e-05 to 0.00075, the most of 4 tried that pile up no residue. Over the last 20 of 200 more cycles the mean growth is 0.00069 with that haste, and 7.5e-05 without. It makes a bare adatom, which real growth may not need."}}, "optB88-vdW": {"outcomes": {"50 to 300 °C": "no growth of ZrSi2, with solid SiC favoured", "325 to 475 °C": "no growth of ZrSi2, with solid C favoured", "500 to 650 °C": "no growth of ZrSi2, with solid SiC favoured"}, "°C": [100, 150, 200, 250, 300, 350, 400], "Zr in a cycle": [0, 0, 0, 0, 0, 0, 0], "Si in a cycle": [0, 0, 0, 0, 0, 0, 0], "Zr from the precursor alone, with no sink for its carbon": [0, 0, 0, 0, 0, 0, 0], "Zr from the precursor alone, if its residues can form solids, and its carbon graphite, with no barrier": [0, 0, 0, 0, 0, 0, 0], "still_changing_in_the_last_cycle": "450 °C", "C left in broken ligands by its first dose": [1.5, 8.6, 17, 20, 18, 16, 16], "at_400_°C_where_the_cycles_give_no_growth": {"left_on_each_nm2": {"SiCH3*": 5.8, "Si*": 1.9, "O*": 1.5, "CCC*": 1.5}, "most_limiting_step": "Zr(cyclo[C(CH2)CHCHCHCH])* → Zr* + cyclo[C(CH2)CHCHCHCH]*, in the dose and purge of SiH3CH3. Its barrier on the bare face is 2.40 eV. Made ten times faster both ways, it raises the growth a few cycles later from 0.0012 to 0.011, the most of 16 tried that pile up no residue. Over the last 20 of 200 more cycles the mean growth is 0.0024 with that haste, and 0.001 without. It makes a bare adatom, which real growth may not need."}}, "RPBE": {"outcomes": {"50 to 200 °C": "no growth of ZrSi2", "225 to 300 °C": "no growth of ZrSi2, with solid SiC favoured", "325 to 500 °C": "no growth of ZrSi2, with solid C favoured", "525 to 650 °C": "no growth of ZrSi2, with solid SiC favoured"}, "°C": [100, 150, 200, 250, 300, 350, 400], "Zr in a cycle": [0, 0, 0, 0, 0, 0, 0], "Si in a cycle": [0, 0, 0, 0.007, 0.018, 0.032, 0], "Zr from the precursor alone, with no sink for its carbon": [0, 0, 0, 0, 0, 0, 0], "Zr from the precursor alone, if its residues can form solids, and its carbon graphite, with no barrier": [0, 0, 0, 0, 0, 0, 0], "still_changing_in_the_last_cycle": "350 to 375 °C", "C left in broken ligands by its first dose": [0, 0, 0, 0.0093, 0.015, 0.02, 0.027], "at_400_°C_where_the_cycles_give_no_growth": {"left_on_each_nm2": {"Si*": 7.4, "CCC*": 1.2, "C*": 0.97, "SiCH3*": 0.19}, "most_limiting_step": "The face is still slowly filling with C, of which the doses remove less than they bring."}}, "rev-vdW-DF2, if every adsorbate crowds every other": {"50 to 125 °C": "no growth of ZrSi2, with solid SiC favoured", "150 to 225 °C": "no growth of ZrSi2, with solid ZrO2 favoured", "250 to 425 °C": "no growth of ZrSi2, with solid C favoured", "450 °C": "no growth of ZrSi2, with solid SiC favoured", "475 to 650 °C": "no growth of ZrSi2"}}, "one_simulated_cycle": {"about": "Cycle 100 of rev-vdW-DF2's simulation at 400 °C, on each nm². Only the largest amounts are given.", "doses": [{"dose": "Zr(CH3O)(MeCp)2(CH3)", "gases_given_off_less_taken_up": {"H2(g)": 0.0056}, "left_after_its_purge": {"SiCH3*": 5.9, "Si*": 1.8, "CCC*": 1.6, "O*": 1.3, "Zr(cyclo[C(CH2)CHCHCHCH])*": 1.2, "cyclo[CCCHCHCH]*": 0.42}, "change_in_solids": {}}, {"dose": "SiH3CH3", "gases_given_off_less_taken_up": {"H2(g)": 0.017, "SiH3CH3(g)": -0.007}, "left_after_its_purge": {"SiCH3*": 5.9, "Si*": 1.8, "CCC*": 1.6, "O*": 1.3, "Zr(cyclo[C(CH2)CHCHCHCH])*": 1.2, "cyclo[CCCHCHCH]*": 0.42}, "change_in_solids": {}}]}, "simulated_window_up_to_400_°C": {"rev-vdW-DF2": "none", "r²SCAN+rVV10": "none", "optB88-vdW": "none", "RPBE": "none", "agreement": "No functional has one.", "rev-vdW-DF2, if every adsorbate crowds every other": "none", "rev-vdW-DF2, if the steps whose tops weren't found have no barrier": "none"}}